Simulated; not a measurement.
{"formula": "Mn2Ni3P", "space_group": "R-3m", "property": "altermagnetism and spin splitting", "method": {"name": "r²SCAN", "program": "dft", "known_error": "Its classing of a given order agreed with a second analysis for all 137 antiferromagnets in our tests, so it is as sure as the calculated order and structure."}, "notes": ["The remaining notes are on the crystal's structure and ground state.", "r²SCAN can give a metal moments that are too large, or that the real one lacks, and can choose the wrong order.", "r²SCAN's large moments on Mn made several metals' volumes over 5% too large in our tests."], "structure": {"cell": {"a": 4.787, "c": 10.656}, "sites": [["Mn", "6c", 0, 0, 0.3759], ["Ni", "9d", 0.5, 0, 0.5], ["P", "3a", 0, 0, 0]], "relaxed_in": "r²SCAN", "starting_structure": "a calculated one from the Alexandria database"}, "values": {"is_altermagnet": false, "largest_spin_moment_within_a_sphere_μB": 3.87}, "ground_state": {"method": "r²SCAN", "program": "dft", "energy_above_hull_meV_per_atom": 2, "magnetic_order": "antiferromagnetic"}, "notes_on_the_results": {"notes": ["In the calculated order, spins are opposed in all of the Mn–Mn pairs at 2.64 Å and in all at 2.91 Å. The real crystal's pattern can be another.", "It isn't an altermagnet, since an inversion takes one spin's atoms to the other's, which makes the two spins' bands the same at every k-point. None of the orders that were searched is one."]}}